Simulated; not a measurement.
{"formula": "ZnGaAlTe2Se2", "space_group": "P1", "property": "refractive index and optical absorption", "method": {"name": "r²SCAN+rVV10 by independent particles, moved to HSE06's gap, without excitons, local fields, phonons or spin–orbit coupling", "program": "dft", "known_error": "In our tests on 54 crystals with direct gaps over 1.2 eV, it missed the refractive index measured below the gap by 3% on average, while Abbe numbers were about a quarter too high, and absorption near the edge was often only half the measured."}, "notes": ["If p, d or f levels of Te form a band edge, spin–orbit coupling mixes them, which can shrink the spread between polarisations.", "The onsets share the error of HSE06's gap. In our tests on 150 semiconductors to which it gave 1 to 4 eV, HSE06 missed the measured gap by 0.3 eV on average, and was up to about 1 eV too narrow in ionic ones.", "The remaining notes are on the crystal's structure and ground state.", "The gap in r²SCAN+rVV10 is typically 20 to 30% too narrow, by our tests.", "With spin–orbit coupling a gap in r²SCAN+rVV10 is usually too narrow, so it needn't be nearer the real one than the gap without."], "caution": "Some of these results are doubtful; see the notes after them.", "structure": {"cell": {"a": 5.723, "b": 5.797, "c": 6.937, "alpha": 113.61, "beta": 113.95, "gamma": 90.07}, "sites": [["Zn", "1a", 0, 0, 0], ["Ga", "1a", 0.2709, 0.7668, 0.4972], ["Al", "1a", 0.4984, 0.5383, 0.9952], ["Te", "1a", 0.1018, 0.1502, 0.7266], ["Te", "1a", 0.8674, 0.3909, 0.2687], ["Se", "1a", 0.3927, 0.8989, 0.2526], ["Se", "1a", 0.6297, 0.6305, 0.741]], "relaxed_in": "r²SCAN+rVV10", "starting_structure": "a calculated one from the Open Quantum Materials Database"}, "values": {"refractive_index_at_long_wavelengths": 2.69, "electronic_permittivity": 7.25, "refractive_index_at_589_nm": 2.96, "refractive_index_at_589_nm_by_polarisation": {"at 23° from a": 2.92, "at 43° from b": 2.94, "at 34° from c": 3.02}, "birefringence_at_long_wavelengths": 0.055, "birefringence_at_589_nm": 0.103, "abbe_number": null, "onset_of_direct_absorption_at_1_per_μm_eV": 2.65, "onset_above_band_gap_eV": 0.27, "onset_of_direct_absorption_at_10_per_μm_eV": 3.01, "direct_absorption_at_589_nm_per_μm": 0, "efficiency_of_an_ideal_solar_cell_0.5_μm_thick_by_direct_absorption_percent": 9.3}, "ground_state": {"method": "r²SCAN+rVV10", "program": "dft", "energy_above_hull_meV_per_atom": 45, "magnetic_order": "none"}, "notes_on_the_results": {"notes": ["Every transition is moved up by 0.40 eV, which makes the least direct gap 2.53 eV, as in HSE06. The band gap in HSE06 is 2.38 eV, and without phonons nothing is absorbed between the two.", "The transition across r²SCAN+rVV10's least direct gap, at Γ, is allowed: its Kane energy 2|p|²/m is 4.29 eV, as a mean over polarisations.", "Some polarisation reaches 1 per μm at 2.55 eV, and at 2.80 eV all of them do, a spread of 0.25 eV. The first polarisation lies at 35° from c and the last at 34° from b, 76° apart.", "Up to 10 eV, the mean ε₂, smoothed, has a peak of 13 at 5.7 eV.", "The mean index rises by 0.3094 from 656 to 486 nm, for an Abbe number of 6.3, which doesn't count, since the crystal absorbs at or near those wavelengths.", "Sunlight (AM1.5G) offers 7.7 mA/cm² above the band gap of 2.38 eV, of which a film 500 nm thick on a mirror, with no reflection at its front, absorbs 4.9 by direct transitions. With only the radiative loss of a perfect absorber with that gap, a film's efficiency would be 9.3%.", "Spin–orbit coupling, which is left out, narrows the least direct gap by 0.16 eV, and may move the onsets by as much."]}, "run_times": {"this_property": ["HSE06 single point with band energies (7 atoms, 4×4×4 k-mesh, bands at 3 k-points): 35 s on 16 vCPUs (AMD EPYC).", "r²SCAN+rVV10 single point with independent-particle optics, 2 runs (7 atoms, 100 k-points): 44 s (1 k-point for the optics, 14 empty bands) and 5.0 min (35 empty bands) on 4 vCPUs (AMD EPYC).", "Together these used 32 vCPU-minutes."]}}